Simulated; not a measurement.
{"formula": "Na9LuSi4S12", "space_group": "C2", "property": "refractive index and optical absorption", "method": {"name": "r²SCAN by independent particles, moved to HSE06's gap, without excitons, local fields, phonons or spin–orbit coupling", "program": "dft", "known_error": "In our tests on 54 crystals with direct gaps over 1.2 eV, it missed the refractive index measured below the gap by 3% on average, while Abbe numbers were about a quarter too high, and absorption near the edge was often only half the measured."}, "notes": ["The onsets share the error of HSE06's gap. In our tests on 150 semiconductors to which it gave 1 to 4 eV, HSE06 missed the measured gap by 0.3 eV on average, and was up to about 1 eV too narrow in ionic ones.", "Coordinates of k are in the reciprocal axes of the conventional cell.", "The remaining notes are on the crystal's structure and ground state.", "The gap in r²SCAN is typically 20 to 30% too narrow, by our tests."], "structure": {"cell": {"a": 14.665, "b": 11.464, "c": 6.628, "beta": 98.59}, "sites": [["Na", "2a", 0, 0, 0], ["Na", "2a", 0, 0.3186, 0], ["Na", "2b", 0, 0.8404, 0.5], ["Na", "4c", 0.2467, 0.1677, 0.2435], ["Na", "4c", 0.249, 0.8418, 0.2546], ["Na", "4c", 0.2482, 0.9847, 0.7548], ["Lu", "2b", 0, 0.4964, 0.5], ["Si", "4c", 0.0786, 0.6643, 0.0227], ["Si", "4c", 0.0795, 0.162, 0.5335], ["S", "4c", 0.1152, 0.3269, 0.3962], ["S", "4c", 0.1153, 0.5099, 0.8653], ["S", "4c", 0.117, 0.6494, 0.3491], ["S", "4c", 0.1269, 0.0149, 0.3854], ["S", "4c", 0.1265, 0.8168, 0.8968], ["S", "4c", 0.1278, 0.1639, 0.8494]], "relaxed_in": "r²SCAN", "starting_structure": "a guess, made by putting other elements into another crystal's structure, and relaxing or resizing it with learned potentials"}, "values": {"refractive_index_at_long_wavelengths": 2.08, "electronic_permittivity": 4.32, "refractive_index_at_589_nm": 2.15, "refractive_index_at_589_nm_by_polarisation": {"perpendicular to the bc plane": 2.08, "along c": 2.18, "along b": 2.18}, "birefringence_at_long_wavelengths": 0.093, "birefringence_at_589_nm": 0.104, "abbe_number": 21, "onset_of_direct_absorption_at_1_per_μm_eV": 4.1, "onset_above_band_gap_eV": 0.28, "onset_of_direct_absorption_at_10_per_μm_eV": 4.85, "direct_absorption_at_589_nm_per_μm": 0, "efficiency_of_an_ideal_solar_cell_0.5_μm_thick_by_direct_absorption_percent": 0.0}, "ground_state": {"method": "r²SCAN", "program": "dft", "energy_above_hull_meV_per_atom": 0, "magnetic_order": "none"}, "notes_on_the_results": {"notes": ["Every transition is moved up by 0.63 eV, which makes the least direct gap 3.90 eV, as in HSE06. The band gap in HSE06 is 3.83 eV, and without phonons nothing is absorbed between the two. The calculated cell is nearly 2 copies of a smaller one, whose bands it folds together, so the least direct gap here may be an indirect gap of that smaller cell.", "The transition across r²SCAN's least direct gap, at a point near k = (0.36, 0, −0.35) in this cell's folded zone, is weak: its Kane energy 2|p|²/m is 0.05 eV, as a mean over polarisations. The first transition at that point whose mean Kane energy is 1 eV or more lies 1.52 eV higher.", "Some polarisation reaches 1 per μm at 3.96 eV, and at 4.15 eV all of them do, a spread of 0.19 eV. The first polarisation lies along b and the last at 24° from c, 90° apart. In between, the strongest absorption falls back to 1.4 per μm, at 4.05 eV.", "Up to 11 eV, the mean ε₂, smoothed by 0.1 eV, has peaks of 6.3 at 6.0 eV and 7.6 at 8.4 eV."]}, "run_times": {"this_property": ["HSE06 single point with band energies (26 atoms, 12 k-points, bands at 5 k-points): 24 s on 16 vCPUs (AMD EPYC).", "r²SCAN single point with independent-particle optics (26 atoms, 30 k-points, 15-point k-mesh for the optics, 206 bands, k·p interpolation between the k-points): 3.3 min on 4 vCPUs (Intel Xeon).", "r²SCAN single point with independent-particle optics (26 atoms, 30 k-points, 1 k-point for the optics, 53 empty bands): 2.0 min on 4 vCPUs (Intel Xeon).", "Together these used 27 vCPU-minutes."]}}